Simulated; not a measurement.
{"formula": "Li3Ce2ScSe6", "space_group": "C2/m", "property": "Bader charges", "method": {"name": "r²SCAN, with Bader's analysis of the density", "program": "our DFT code", "known_error": "In our tests on over 100 crystals, our DFT code's and VASP's mean charges of an element differed by 0.01 e in the median, and by about 0.3 e at most, in perchlorates, where our DFT code's match a calculation with all the electrons."}, "notes": ["A Bader charge is not an oxidation state: in a salt it's usually smaller, and in an alloy it also counts how the atoms share the space.", "Our own script averages the atoms' charges, and gives any maximum of the density on a bond between two like atoms of a non-metal or metalloid to those atoms.", "The remaining notes are on the crystal's structure and ground state.", "r²SCAN leaves the 4f electron of trivalent Ce at the Fermi level, which can make an insulator a metal. A partly filled 4f shell has several states in r²SCAN, and a calculation can end in one that is up to 0.1 eV per atom above the lowest.", "Beside the open 4f shell of trivalent Ce, Eu or Yb, the gap in r²SCAN usually opens at the 4f levels, and was 4 to 8 times too narrow in our tests on five oxides.", "r²SCAN can choose the wrong magnetic order, or give one to a crystal that really has none."], "caution": "The crystal's structure or ground state is in some doubt; see the notes after the results.", "values": {"mean_charges_e": {"Li": 0.91, "Ce": 1.79, "Sc": 1.82, "Se": -1.36}, "mean_basin_volumes_Å3": {"Li": 4.2, "Ce": 20.8, "Sc": 11.1, "Se": 37.1}}, "structure": {"cell": {"a": 7.147, "b": 12.445, "c": 6.873, "beta": 109.62}, "sites": [["Li", "2a", 0, 0, 0], ["Li", "4g", 0, 0.3495, 0], ["Ce", "4h", 0, 0.1682, 0.5], ["Sc", "2d", 0, 0.5, 0.5], ["Se", "4i", 0.267, 0, 0.7472], ["Se", "8j", 0.2374, 0.3449, 0.7525]], "relaxed_in": "r²SCAN", "starting_structure": "a calculated one from the Alexandria database"}, "ground_state": {"method": "r²SCAN", "program": "our DFT code", "energy_above_hull_meV_per_atom": 18, "magnetic_order": "antiferromagnetic", "kind_of_order_is_decided_in_this_method": false}, "notes_on_the_results": {"notes": ["The remaining notes are on the crystal's structure and ground state.", "The magnetic order is undecided, since the lowest states are too close to rank with confidence.", "The gap depends on the order: in r²SCAN and on the same k-points, another state, with a net moment of 2.0 μB per formula unit, has a gap that is 0.10 eV narrower."]}, "run_times": {"this_property": ["Our DFT code, r²SCAN single point with Bader charges (12 atoms, 135 k-points, spin-polarised): 2.1 min on 16 vCPUs (Intel Xeon)."]}}